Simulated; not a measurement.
{"formula": "Nb5Ir", "space_group": "Cmmm", "property": "orbital make-up of the electronic states", "method": {"name": "r²SCAN, with Löwdin's projections of the states", "program": "our DFT code", "known_error": "In our tests on 61 crystals, our DFT code and VASP agreed within 0.05 eV on a centre and 1 point on a share nine times in ten, but another choice of orbitals often changes a share by 10 to 60% of itself, and typically moves a centre by 0.1 eV, or by 0.3 for an early metal's d and 0.7 for a metal's p."}, "notes": ["Our DFT code projects the states on free atoms' orbitals, made orthogonal by Löwdin's method, and our own script averages over energy, so counts and shares are approximate.", "A shell's centre is the mean energy of the middle 80% of its filled states, over all its element's atoms, and its marks are the means around their 10% and 90% points. Its count includes its share of the bonds, so a formally empty shell has one too.", "Energies are from the Fermi level, and states are counted down to −12 eV, or −17 for Nb 4d. A shell may have gaps between its marks, so its centre is a mean and needn't be a level. Weight in a distant band can pull a mark far out, and the centre too.", "Densities of states are of both spins, and are converged to about 5%, except beside narrow peaks and in dips. Those at the Fermi level are averaged over about 0.1 eV, so beside a steep edge they take in its tail.", "The rest of the states lies in shells that aren't named, such as most elements' outer s, or in no orbital, as between the atoms. Most metals' empty p shells aren't projected on, so their neighbours' counts and shares take in part of that weight.", "These states are calculated without spin–orbit coupling, which would split Ir 5d."], "structure": {"cell": {"a": 4.569, "b": 9.817, "c": 4.599}, "sites": [["Nb", "2a", 0, 0, 0], ["Nb", "4i", 0, 0.3351, 0], ["Nb", "4j", 0, 0.1638, 0.5], ["Ir", "2c", 0.5, 0, 0.5]], "relaxed_in": "r²SCAN", "starting_structure": "a calculated one from the Alexandria database"}, "values": {"filled_shells": {"Nb 4d": {"electrons_per_atom": 4.2, "centre_eV": -2.14, "lower_mark_eV": -4.3, "upper_mark_eV": -0.6}, "Ir 5d": {"electrons_per_atom": 7.7, "centre_eV": -3.74, "lower_mark_eV": -4.6, "upper_mark_eV": -1.8}}, "states_at_the_fermi_level_per_eV_per_atom": 0.53, "mean_states_per_eV_per_atom_in_ranges_from_the_fermi_level": {"−1.5 to 0 eV": 1.05, "−0.3 to 0 eV": 0.63, "0 to 0.3 eV": 0.5, "0 to 1.5 eV": 0.87}, "shares_at_the_fermi_level_percent": {"Nb 4d": 73, "Ir 5d": 8, "the rest": 18}, "states_at_the_fermi_level_per_eV_per_atom_of_its_element": {"Nb 4d": 0.47, "Ir 5d": 0.26}}, "ground_state": {"method": "r²SCAN", "program": "our DFT code", "energy_above_hull_meV_per_atom": 27, "magnetic_order": "none"}, "notes_on_the_results": {"notes": ["Within 1.5 eV of the Fermi level the density of states, per eV and atom and averaged over about 0.1 eV, is highest (1.36) at −1.00 eV. It stays above half of that from −2.93 to −0.23 eV, which reaches beyond those 1.5 eV. Within 1.5 eV of the Fermi level it is lowest (0.48) at +0.30 eV."]}, "run_times": {"this_property": ["Our DFT code, r²SCAN single point with density of states (6 atoms, 648 k-points, 3,584-point k-mesh for the density of states): 18 s on 16 vCPUs (AMD EPYC)."]}}